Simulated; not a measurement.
{"formula": "Sr6Mn5O15", "space_group": "R32", "property": "effective masses", "method": {"name": "r²SCAN+U without spin–orbit coupling or phonons, as the bare bands' conductivity masses, averaged over each edge's carriers at 300 K", "program": "The DFT code and BoltzTraP2 26.3.1"}, "notes": ["A carrier's mass is the harmonic mean over directions.", "The distance to the next band is the least at one k-point, among the states within 0.1 eV of the edge.", "The moments are held in their order, which a real crystal may have lost at 300 K. Another order, even of nearly the same energy, can halve or double a heavy mass.", "Values are capped at 50 mₑ. A heavier mass is only rough, and the interpolation's noise can make it far too light.", "These masses can depend strongly on the U, and with the same U two codes differed by a quarter in one of our tests. Real carriers in such a crystal may hop as small polarons, which are left out.", "The remaining notes are on the crystal's structure and ground state.", "In our tests on oxides, the gap in r²SCAN with a U missed measured ones by 0.5 eV on average, and was about as often too wide as too narrow.", "r²SCAN+U can choose the wrong magnetic order, or give one to a crystal that really has none."], "caution": "Some of these results are doubtful; see the notes after them.", "structure": {"cell": {"a": 9.561, "c": 12.683}, "sites": [["Sr", "9d", 0.3546, 0, 0], ["Sr", "9e", 0.6679, 0, 0.5], ["Mn", "3a", 0, 0, 0], ["Mn", "6c", 0, 0, 0.2057], ["Mn", "6c", 0, 0, 0.4037], ["O", "9e", 0.1523, 0, 0.5], ["O", "18f", 0.0116, 0.1635, 0.1246], ["O", "18f", 0.0095, 0.8484, 0.6868]], "relaxed_in": "r²SCAN+U (U = 1.7 eV on Mn)", "starting_structure": "a guess, made by putting other elements into another crystal's structure, and relaxing or resizing it with learned potentials"}, "values": {"electron_mass_mₑ": 4.4, "electron_masses_by_direction_mₑ": {"in the ab plane": 6.6, "along c": 2.6}, "electron_density_of_states_mass_mₑ": 5.6, "effective_density_of_conduction_states_at_300_K_per_cm3": 3.3e+20, "distance_to_the_next_conduction_band_of_its_spin_eV": 0.0, "hole_mass_mₑ": "over 50", "hole_masses_by_direction_mₑ": {"in the ab plane": "over 50", "along c": "over 50"}, "hole_density_of_states_mass_mₑ": 26, "effective_density_of_valence_states_at_300_K_per_cm3": 3.4e+21, "distance_to_the_next_valence_band_of_its_spin_eV": 0.0}, "ground_state": {"method": "r²SCAN+U", "program": "dft", "energy_above_hull_meV_per_atom": 17, "magnetic_order": "antiferromagnetic"}, "notes_on_the_results": {"notes": ["Two bands of one spin meet at the conduction bottom.", "Holes: 390 mₑ in the ab plane and 72 along c, with a harmonic mean of 160. Their density-of-states mass, with all bands and valleys, is 26.4 mₑ. At the edge's own wavevector, the next band of its spin lies 0.03 eV lower. Among the states within 0.1 eV of the edge, that vertical distance falls to zero.", "The magnetic cell is twice as large as the crystal's primitive cell. That folds the bands, so the next band can be the same one, brought from another wavevector."], "on_the_method": {"known_error": "We have no test on magnets or on bands as narrow as its electrons' and holes', whose masses depend strongly on the functional and the U, and whose real carriers often hop as small polarons."}}, "run_times": {"this_property": ["r²SCAN+U single point with band energies, 6 runs (52 atoms, 4×4×4 k-mesh, spin-polarised): from 75 s (bands at 16 k-points) to 7.8 min (bands at 160 k-points) on 16 vCPUs (AMD EPYC), summing to 33 min.", "BoltzTraP2, band interpolation and Boltzmann transport (52 atoms, 20 bands, 79 irreducible k-points): 6 s on 4 vCPUs (Intel Xeon).", "Together these used 8.7 vCPU-hours."]}}